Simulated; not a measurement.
{"formula": "PbZrO3", "space_group": "Pbam", "property": "Seebeck coefficient against doping and temperature", "of": {"carriers": "holes"}, "method": {"name": "Boltzmann equation at a constant relaxation time, on HSE06's bands with spin–orbit coupling, as our own script fitted them to its levels and r²SCAN's", "program": "The DFT code and BoltzTraP2 26.3.1", "known_error": "In our only tests with gaps over 1 eV in r²SCAN, on three oxides and TiCoSb, whose gaps reach 2.2 eV, it fell short of all 14 measured coefficients, typically by a third. Our checks add no k-points between the lines that a note describes, so a value can occasionally be off by several times what they show, above all where many bands cross near an edge, as in a supercell."}, "notes": ["Each mass is that of one parabolic band with as many holes and the same conductivity or Seebeck coefficient.", "The values without an axis are for grains of all orientations side by side.", "While one sign of carrier conducts, the coefficient depends on how the relaxation time changes with energy, and not on its length. The second set of values has scattering in proportion to the density of states, which in doped crystals missed measurements by more, nearly always falling short, and sometimes had the wrong sign.", "The highest power factor is sought among the dopings of 10¹⁷ to 10²¹ per cm³ that give the coefficient the carriers' own sign, and leave the Fermi level within 0.5 eV of the gap.", "Doping only moves the Fermi level in the static crystal's bands, which is crude at 10²¹ per cm³. Phonon drag and polarons are left out, and whether the crystal can be so doped or so heated isn't calculated.", "The remaining notes are on the crystal's structure and ground state.", "The gap in r²SCAN is typically 20 to 30% too narrow, by our tests.", "With spin–orbit coupling a gap in r²SCAN is usually too narrow, so it needn't be nearer the real one than the gap without."], "caution": "The crystal's structure or ground state is in some doubt; see the notes after the results.", "structure": {"cell": {"a": 5.915, "b": 11.827, "c": 8.219}, "sites": [["Pb", "4g", 0.2032, 0.1298, 0], ["Pb", "4h", 0.1942, 0.1237, 0.5], ["Zr", "8i", 0.2398, 0.376, 0.2504], ["O", "4e", 0, 0, 0.2966], ["O", "4f", 0, 0.5, 0.2691], ["O", "4g", 0.1987, 0.9036, 0], ["O", "4h", 0.2235, 0.8446, 0.5], ["O", "8i", 0.0326, 0.2383, 0.2201]], "relaxed_in": "r²SCAN", "starting_structure": "a measured one from the Crystallography Open Database"}, "values": {"net_doping_per_cm3": [1e+18, 1e+19, 1e+20, 1e+21], "seebeck_coefficient_microvolt_per_K": {"300 K": [540, 346, 170, 45], "600 K": [641, 444, 251, 88], "900 K": [695, 497, 301, 123]}, "seebeck_coefficient_with_scattering_by_density_of_states_microvolt_per_K": {"300 K": [446, 254, 105, 16], "600 K": [565, 368, 183, 38], "900 K": [626, 428, 234, 64]}, "seebeck_coefficient_by_axis_microvolt_per_K": {"a": {"300 K": [568, 371, 181, 30], "600 K": [644, 446, 250, 79], "900 K": [695, 497, 301, 127]}, "b": {"300 K": [544, 349, 173, 49], "600 K": [645, 447, 255, 88], "900 K": [696, 498, 302, 121]}, "c": {"300 K": [523, 329, 160, 51], "600 K": [637, 439, 249, 94], "900 K": [694, 496, 301, 123]}}, "conductivity_over_relaxation_time_1e18_per_ohm_m_s": {"300 K": [0.038, 0.37, 3.6, 26], "600 K": [0.032, 0.32, 3.1, 24], "900 K": [0.026, 0.26, 2.6, 20]}, "conductivity_over_relaxation_time_by_axis_1e18_per_ohm_m_s": {"a": {"300 K": [0.025, 0.26, 2.7, 19], "600 K": [0.024, 0.24, 2.4, 17], "900 K": [0.02, 0.2, 1.9, 15]}, "b": {"300 K": [0.037, 0.37, 3.5, 28], "600 K": [0.032, 0.32, 3.1, 25], "900 K": [0.027, 0.27, 2.6, 21]}, "c": {"300 K": [0.05, 0.5, 4.4, 31], "600 K": [0.039, 0.39, 3.7, 29], "900 K": [0.032, 0.32, 3.1, 25]}}, "fermi_level_below_the_valence_band_top_eV": {"300 K": [-0.09, -0.03, 0.05, 0.21], "600 K": [-0.25, -0.13, 0.0, 0.19], "900 K": [-0.44, -0.26, -0.07, 0.16]}, "conductivity_mass_in_electron_masses": {"300 K": [0.75, 0.76, 0.79, 1.1], "600 K": [0.89, 0.89, 0.92, 1.2], "900 K": [1.1, 1.1, 1.1, 1.4]}, "seebeck_mass_in_electron_masses": {"300 K": [1.4, 1.5, 1.6, 1.5], "600 K": [1.6, 1.6, 1.6, 1.6], "900 K": [1.6, 1.6, 1.6, 1.6]}, "highest_power_factor_over_relaxation_time_1e10_W_per_m_K2_s": {"300 K": 11, "600 K": 24, "900 K": 34}, "doping_at_that_power_factor_per_cm3": {"300 K": 2e+20, "600 K": 3e+20, "900 K": 5e+20}, "seebeck_coefficient_at_that_power_factor_microvolt_per_K": {"300 K": 135, "600 K": 160, "900 K": 170}, "gap_of_these_bands_eV": 3.56}, "ground_state": {"method": "r²SCAN", "program": "dft", "energy_above_hull_meV_per_atom": 34, "magnetic_order": "none"}, "notes_on_the_results": {"notes": ["The bands are r²SCAN's, corrected by a fit to HSE06's own levels at 35 k-points. Near the edges the fit misses a point that is left out of it by about 4 meV, on average.", "The bands have a gap of 3.56 eV, against a gap of 2.96 eV in r²SCAN with spin–orbit coupling.", "Within 0.3 eV of their top, the valence bands have maxima at Γ (one valley) and at the zone-boundary point k = (0.5, 0, 0) (one valley, shared by 2 bands, 0.03 eV lower). Here k is in the reciprocal axes of the conventional cell. Valleys with a barrier of under 15 meV between them count as one. Where two bands cross, the interpolation can make the crossing look like a valley.", "The sums count the calculated bands' states within 1.2 eV of the band edges, with BoltzTraP2's limit on the Fermi function's argument (fd._FD_XMAX) set to 60. For the second set, our script finds the mean squared velocity at each energy in bins of 0.005 meV, on up to eight randomly shifted k-meshes.", "BoltzTraP2 interpolated the bands from 450 k-points that symmetry leaves distinct, and misses further points near the edges by about 1 meV. The crystal's lattice planes lie up to 11.8 Å apart, so each k-point near a band edge was put on a line of 16 across the zone, at right angles to those planes. As a check, the sums were repeated with lines of half as many, and with a Fourier series that is smoother from one line to the next, each time with other random shifts. That changes the given tables of Seebeck coefficients and conductivities by 4% or less, with a coefficient's size taken as at least 86 μV/K and at most 500.", "The remaining notes are on the crystal's structure and ground state.", "The ground state's band edges weren't searched for again with spin–orbit coupling, so its gap with that may be too wide."]}, "run_times": {"this_property": ["r²SCAN+SOC single point with band energies, 15 runs (40 atoms, 16 k-points): from 2.1 min (bands at 5 k-points) to 43 min (bands at 39 k-points) on 16 vCPUs, summing to 4.5 h.", "Gaussian-process model of a hybrid's correction to the bands, 3 runs: 1 to 2 s each on 4 vCPUs (Intel Xeon), summing to 4 s.", "HSE06+SOC single point with band energies, 5 runs (40 atoms, 8 k-points, bands at 6 k-points, light settings): 12 to 23 min each on 32 vCPUs, summing to 86 min.", "BoltzTraP2, band interpolation and Boltzmann transport, 3 runs (40 atoms, 20 bands): from 17 s (241 irreducible k-points) to 20 s (450 irreducible k-points) on 4 vCPUs (AMD EPYC), summing to 55 s.", "BoltzTraP2, band interpolation and search for valleys (40 atoms, 20 bands, 103 irreducible k-points): 3 s on 4 vCPUs (AMD EPYC).", "Together these used 117 vCPU-hours."]}}